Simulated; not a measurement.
{"formula": "K3PaF7", "space_group": "Cm", "property": "electric field gradients and quadrupole couplings", "method": {"name": "r²SCAN", "program": "dft", "known_error": "In our tests on 74 crystals, none a known magnet or with a U, 83 quadrupole couplings lay typically 10% from the measured ones, but small ones can be far off, and in four salts with nearly degenerate d orbitals Fe's Mössbauer splittings were mostly 1.6 to 3 times too large."}, "notes": ["The gradients are for atoms at rest. Vzz is the tensor's principal value of largest size. A coupling is the size of eQVzz/h, for the isotope's tabulated quadrupole moment Q (Stone, IAEA, INDC(NDS)-0833, 2021). A site's number counts its element's sites in the structure's order.", "Spin–orbit coupling is left out, which can move the gradients at and beside Pa. In our tests it moved some heavy elements' by next to nothing, and Bi's in Bi₂Se₃ by over half.", "The gradients are those of the magnetic state, whose order, uneven filling of the orbitals or slight distortion can give a site a gradient or an asymmetry that the structure's symmetry forbids. Where it makes a site's atoms differ, the largest is given. An NQR line leaves out the hyperfine field of that order, which would split it.", "The remaining notes are on the crystal's structure and ground state.", "Few compounds of Pa have been made, so a missing competing phase is likelier than usual.", "A partly filled 5f shell has several states in r²SCAN, and a calculation can end in one that is up to 0.1 eV per atom above the lowest, with another gap and another ranking of the magnetic orders.", "r²SCAN puts the filled 5f levels of protactinium too high and the empty ones too low, so the real gap may be much wider than r²SCAN's, as it was by 1.5 to 2 eV in our tests of three dioxides.", "With spin–orbit coupling a gap in r²SCAN is usually too narrow, so it needn't be nearer the real one than the gap without.", "r²SCAN can choose the wrong magnetic order, or give one to a crystal that really has none."], "caution": "Some of these results are doubtful; see the notes after them.", "structure": {"cell": {"a": 8.736, "b": 8.314, "c": 7.159, "beta": 125.01}, "sites": [["K", "2a", 0, 0, 0], ["K", "4b", 0.0035, 0.2661, 0.5261], ["Pa", "2a", 0.4599, 0, 0.9925], ["F", "2a", 0.1362, 0, 0.758], ["F", "2a", 0.3626, 0, 0.2266], ["F", "2a", 0.6452, 0, 0.8688], ["F", "4b", 0.1341, 0.3066, 0.244], ["F", "4b", 0.3678, 0.2233, 0.7738]], "relaxed_in": "r²SCAN", "starting_structure": "a calculated one from the Alexandria database"}, "values": {"sites": {"K1": {"Vzz_1e21_V_per_m2": 2.33, "asymmetry": 0.55, "Vzz_axis": "at 37° to its shortest bond (to F)", "isotope": "39K", "quadrupole_coupling_size_MHz": 3.39, "highest_NQR_line_MHz": 1.78}, "K2": {"Vzz_1e21_V_per_m2": 2.79, "asymmetry": 0.49, "Vzz_axis": "towards a neighbouring F", "isotope": "39K", "quadrupole_coupling_size_MHz": 4.07, "highest_NQR_line_MHz": 2.11}, "Pa": {"Vzz_1e21_V_per_m2": null}, "F1": {"Vzz_1e21_V_per_m2": 2.44, "asymmetry": 0.27}, "F2": {"Vzz_1e21_V_per_m2": 2.64, "asymmetry": 0.52}, "F3": {"Vzz_1e21_V_per_m2": -1.82, "asymmetry": 0.89}, "F4": {"Vzz_1e21_V_per_m2": -1.72, "asymmetry": 0.89}, "F5": {"Vzz_1e21_V_per_m2": 2.42, "asymmetry": 0.9}}}, "ground_state": {"method": "r²SCAN", "program": "dft", "energy_above_hull_meV_per_atom": 8, "magnetic_order": "ferromagnetic", "kind_of_order_is_decided_in_this_method": false}, "notes_on_the_results": {"notes": ["In 10²¹ V/m², Vzz comes out as +8.67 (asymmetry 0.40) at Pa. That isn't given as a value, since the f shell may be partly filled, and this calculation can't be relied on for which of its orbitals are filled.", "Where the asymmetry is near 1, Vzz's sign and axis say little.", "The remaining notes are on the crystal's structure and ground state.", "The ground state's moments on protactinium are the spins alone, without the orbital moments that spin–orbit coupling brings. The real moments on protactinium, and their order, may be quite different, or they may vanish.", "The magnetic order is undecided, since the lowest states are too close to rank with confidence."]}, "run_times": {"this_property": ["r²SCAN single point with electric field gradients (11 atoms, 200 k-points, spin-polarised): 43 s on 16 vCPUs (Intel Xeon)."]}}